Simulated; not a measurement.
{"material": "Li on CdTe(001)", "family": "semiconductors under one contact", "design": {"semiconductor": "CdTe", "face": "(001)", "contact": "Li"}, "name": "Li on CdTe(001)", "semiconductor": "CdTe", "semiconductor_face": "(001)", "contact": "Li", "contact_structure": "bcc", "contact_space_group": "Im-3m", "spin": "none, so any magnetic order is left out", "terminating_element": null, "segregated_element": null, "method": "Periodic cells of alternating semiconductor and contact, each with two interfaces and its own orientation of the contact, which takes the strain. The learned potential PET-MAD chose each cell's endings and arrangement. Our DFT code then relaxed all but the semiconductor's middle in r²SCAN (PAW, 480 eV). A barrier joins r²SCAN's Fermi level to the bulk's HSE06 band edges through the electrostatic potential in that middle, with spin–orbit coupling in the valence edge. It and the interface energy are means of the cell's two interfaces. The interface energy is against the bulk semiconductor and the strained contact, whose strain energy is the learned potential's, at the chemical potentials given, which are in the middle of any range that is left free, and against the pure element for any added atoms. That with no reservoir has each cell at the potentials that favour it least, of those that the two crystals allow. A relaxation has settled once its forces are under 0.12 eV/Å and the next step promises under 0.03 eV, or once they are under 0.35 eV/Å and two steps have gained under 0.03 eV.", "check_against_measurements": {"summary": "The calculated electron barriers were compared with 84 published values, for cleanly laid metals and a few silicides on 16 semiconductors, and their difference between two semiconductors under one contact was 0.42 eV off (root mean square), or 0.38 eV without two partly finished cases. Diamond, SiC, GaN and ZnO were then set aside, as their barriers had been 0.6 to 1.2 eV off in separate checks of changing the contact, and on the other eleven it was 0.30 eV off, against 0.58 eV for predicting none, with barriers that were 0.16 eV too low on average, and nearly 0.4 eV on ZnS, ZnTe and CdTe. The difference between two contacts on one III–V crystal was worse than predicting none, and so was that between two nitrides or other such compounds on Si or Ge. On Ge, counting a later comparison, six of the seven contacts that were calculated under 0.35 eV measure 0.49 to 0.60. The ordered alloys, InAs, GaSb, AlSb, AlP, BP, BAs, BeTe, CdSe, the polar faces of CdS, compound contacts on any of these but Si and Ge, hole barriers, interface energies and the effect of changing the face are unchecked.", "properties": {"electron barrier": {"bar": "missed, with an error in a change of 0.42 eV, against a bar of 0.40 and 1.50 for predicting no change, once two partly finished cases are counted", "least_change_taken_as_resolved": "0.45 eV"}}, "failed": {"a barrier's change between two contacts on one III–V crystal": "an error in a change of 0.22 eV, against a bar of 0.40 and 0.17 for predicting no change", "a barrier's change between two nitrides or other such compounds on Si or Ge": "an error in a change of 0.36 eV, against a bar of 0.40 and 0.26 for predicting no change"}}, "notes": ["every interface is clean and at 0 K; the search lets the outer 3 to 4 Å of each crystal mix, which for a reactive metal can take up most or all of the contact, as that may be only 11 Å thick", "the search is short and can miss the lowest arrangement, and the barriers have no image lowering or band bending", "the k-mesh is shifted to leave out the zone's centre, so states at a band's very edge aren't sampled; a negative barrier means that the Fermi level lies in the band, and its size is rough", "VASP supplied the band edges' small steps from the k-mesh to the true extrema, and the spin–orbit shift"], "caution": "Some of these results are doubtful; see the notes after them.", "electron_barrier_eV": -0.56, "hole_barrier_eV": 1.8, "hse06_band_gap_eV": 1.24, "interface_energy_J_per_m2": -3.09, "interface_energy_with_no_reservoir_J_per_m2": -2.67, "values_are": "means over the cells", "cells_without_a_result": 0, "barrier_standard_error_eV": 0.13, "barrier_standard_error_is": "from the difference between a cell's two interfaces", "chemical_potentials_against_the_elements_eV": {"Cd": -0.57, "Te": -0.57, "Li": 0.0}, "cells": [{"contact_face": "(110)", "contact_strains_percent": [0.1, -5.6], "area_angstrom2": 64.6, "formula": "Cd20Li42Te27", "electron_barrier_eV": -0.53, "hole_barrier_eV": 1.77, "interface_energy_J_per_m2": -3.25, "rough_electron_barriers_at_the_semiconductors_upper_and_lower_faces_from_the_field_in_its_middle_eV": [-0.38, -0.67], "depth_of_the_deepest_atom_whose_bonding_differs_from_the_bulks_angstrom": 6.6, "k_mesh": [4, 4, 1], "largest_force_eV_per_angstrom": 0.071, "relaxation_settled": true, "thickest_mixed_layer_angstrom": 7.8, "contact_atoms": 42, "contact_atoms_over_3.6_angstrom_from_the_semiconductors": 0, "structure_from_the_learned_potential": {"lattice_angstrom": [[4.639, 4.639, 0.0], [-9.278, 4.639, 0.0], [1.383, -3.637, 36.875]], "species": ["Te", "Te", "Cd", "Li", "Li", "Li", "Li", "Li", "Cd", "Te", "Li", "Te", "Li", "Li", "Li", "Li", "Li", "Te", "Li", "Te", "Te", "Cd", "Cd", "Cd", "Te", "Te", "Te", "Cd", "Cd", "Cd", "Te", "Te", "Te", "Cd", "Cd", "Cd", "Te", "Te", "Te", "Cd", "Cd", "Cd", "Te", "Te", "Te", "Cd", "Cd", "Cd", "Te", "Te", "Te", "Li", "Li", "Li", "Li", "Cd", "Li", "Li", "Te", "Te", "Li", "Li", "Li", "Li", "Cd", "Te", "Te", "Li", "Li", "Li", "Li", "Cd", "Te", "Li", "Li", "Li", "Li", "Li", "Li", "Li", "Li", "Li", "Li", "Li", "Li", "Li", "Li", "Li", "Li"], "cartesian_positions_angstrom": [[-5.193, 2.822, -14.249], [-5.089, 7.666, -13.792], [-0.892, 3.079, -15.813], [-2.516, 2.801, -13.495], [-0.464, 4.692, -13.34], [-5.036, 5.178, -12.727], [0.553, 1.128, -12.713], [-2.75, 7.149, -12.607], [2.206, 4.856, -12.377], [-2.483, 4.636, -11.381], [-4.755, 2.661, -11.349], [-6.939, 4.571, -10.872], [-2.154, 2.2, -10.072], [4.285, 4.397, -9.964], [0.172, 4.425, -9.947], [-2.411, 6.746, -9.628], [-4.615, 4.68, -9.366], [0.102, 6.749, -8.382], [-7.667, 4.674, -8.085], [-0.011, 2.198, -8.343], [-4.636, 7.023, -8.091], [-2.218, 2.314, -6.554], [-2.201, 6.896, -6.491], [2.258, 2.396, -6.478], [-2.32, 4.639, -4.92], [-6.959, 4.639, -4.92], [2.32, 4.639, -4.92], [0.0, 0.0, -3.28], [0.0, 4.639, -3.28], [-4.639, 4.639, -3.28], [0.0, 2.32, -1.64], [0.0, 6.959, -1.64], [-4.639, 6.959, -1.64], [-2.32, 6.959, 0.0], [2.32, 2.32, 0.0], [-2.32, 2.32, 0.0], [-6.959, 4.639, 1.64], [2.32, 4.639, 1.64], [-2.32, 4.639, 1.64], [0.0, 4.639, 3.28], [-4.639, 4.639, 3.28], [0.0, 0.0, 3.28], [0.0, 6.959, 4.92], [-4.639, 6.959, 4.92], [0.0, 2.32, 4.92], [2.333, 2.365, 6.502], [-2.335, 2.407, 6.498], [-2.314, 6.968, 6.581], [-2.302, 4.619, 8.265], [-7.06, 4.708, 8.265], [2.417, 4.683, 8.246], [-0.032, 1.707, 8.69], [-4.648, 7.861, 8.936], [0.049, 5.713, 9.001], [-4.685, 4.583, 9.627], [1.414, 3.255, 10.855], [-2.109, 4.923, 11.06], [-7.192, 4.098, 11.087], [-0.311, 7.017, 11.324], [-4.544, 6.785, 11.433], [-0.199, 1.655, 12.467], [1.252, 5.903, 13.233], [-4.694, 4.535, 13.014], [-2.421, 6.845, 13.238], [2.771, 3.464, 13.504], [-1.769, 3.679, 13.616], [-7.421, 5.021, 13.92], [-0.008, 2.2, 15.317], [-4.179, 8.501, 15.934], [-0.844, 5.129, 15.78], [-3.178, 3.088, 15.864], [2.127, 4.695, 16.053], [-3.461, 5.881, 16.777], [1.118, 3.147, 18.058], [-5.13, 7.393, 18.665], [-1.031, 1.022, 18.172], [-1.818, 3.916, 18.427], [-2.206, 6.894, 19.071], [-6.205, 6.179, 16.039], [0.731, 5.953, 18.216], [-4.68, 4.409, 18.714], [2.398, 4.484, 20.474], [-2.871, 9.8, 18.989], [-0.341, 2.171, 20.744], [-1.393, 4.95, 21.42], [-6.134, 3.8, 21.666], [-6.802, 6.575, 21.368], [-3.602, 2.51, 20.805], [-4.056, 6.108, 21.44]]}, "structure_relaxed_in_r2scan": {"lattice_angstrom": [[4.639, 4.639, 0.0], [-9.278, 4.639, 0.0], [1.358, -3.69, 36.897]], "species": ["Te", "Te", "Cd", "Li", "Li", "Li", "Li", "Li", "Cd", "Te", "Li", "Te", "Li", "Li", "Li", "Li", "Li", "Te", "Li", "Te", "Te", "Cd", "Cd", "Cd", "Te", "Te", "Te", "Cd", "Cd", "Cd", "Te", "Te", "Te", "Cd", "Cd", "Cd", "Te", "Te", "Te", "Cd", "Cd", "Cd", "Te", "Te", "Te", "Cd", "Cd", "Cd", "Te", "Te", "Te", "Li", "Li", "Li", "Li", "Cd", "Li", "Li", "Te", "Te", "Li", "Li", "Li", "Li", "Cd", "Te", "Te", "Li", "Li", "Li", "Li", "Cd", "Te", "Li", "Li", "Li", "Li", "Li", "Li", "Li", "Li", "Li", "Li", "Li", "Li", "Li", "Li", "Li", "Li"], "cartesian_positions_angstrom": [[-5.186, 2.85, -14.211], [-5.05, 7.629, -13.759], [-0.902, 3.083, -15.785], [-2.528, 2.824, -13.467], [-0.468, 4.68, -13.342], [-5.036, 5.169, -12.702], [0.402, 1.21, -12.663], [-2.729, 7.16, -12.61], [2.214, 4.865, -12.461], [-2.477, 4.66, -11.356], [-4.745, 2.585, -11.408], [-6.958, 4.574, -10.86], [-2.109, 2.155, -10.215], [4.233, 4.33, -10.061], [0.224, 4.394, -10.003], [-2.414, 6.77, -9.64], [-4.601, 4.67, -9.409], [0.122, 6.739, -8.374], [-7.678, 4.669, -8.14], [-0.026, 2.183, -8.351], [-4.637, 7.009, -8.069], [-2.224, 2.315, -6.592], [-2.181, 6.9, -6.538], [2.227, 2.403, -6.534], [-2.32, 4.639, -4.92], [-6.959, 4.639, -4.92], [2.32, 4.639, -4.92], [0.0, 0.0, -3.28], [0.0, 4.639, -3.28], [-4.639, 4.639, -3.28], [0.0, 2.32, -1.64], [0.0, 6.959, -1.64], [-4.639, 6.959, -1.64], [-2.32, 6.959, 0.0], [2.32, 2.32, 0.0], [-2.32, 2.32, 0.0], [-6.959, 4.639, 1.64], [2.32, 4.639, 1.64], [-2.32, 4.639, 1.64], [0.0, 4.639, 3.28], [-4.639, 4.639, 3.28], [0.0, 0.0, 3.28], [0.0, 6.959, 4.92], [-4.639, 6.959, 4.92], [0.0, 2.32, 4.92], [2.322, 2.378, 6.53], [-2.323, 2.362, 6.529], [-2.311, 6.974, 6.607], [-2.316, 4.611, 8.225], [-7.049, 4.704, 8.239], [2.431, 4.683, 8.24], [-0.016, 1.733, 8.865], [-4.634, 7.85, 8.946], [0.052, 5.589, 9.092], [-4.686, 4.551, 9.627], [1.386, 3.156, 10.975], [-2.15, 4.929, 11.09], [-7.21, 4.131, 11.135], [-0.344, 7.018, 11.317], [-4.523, 6.722, 11.387], [-0.335, 1.52, 12.438], [1.255, 5.922, 13.19], [-4.671, 4.51, 13.024], [-2.453, 6.843, 13.288], [2.772, 3.549, 13.483], [-1.778, 3.651, 13.592], [-7.437, 5.047, 13.891], [0.048, 2.224, 15.302], [-4.155, 8.526, 15.958], [-0.821, 5.082, 15.75], [-3.112, 3.058, 15.887], [2.138, 4.675, 16.078], [-3.405, 5.892, 16.707], [1.112, 3.135, 18.04], [-5.144, 7.401, 18.616], [-1.044, 1.081, 18.197], [-1.836, 3.994, 18.501], [-2.254, 6.877, 19.15], [-6.207, 6.227, 16.033], [0.655, 5.964, 18.243], [-4.631, 4.509, 18.698], [2.294, 4.522, 20.489], [-2.878, 9.788, 19.008], [-0.345, 2.249, 20.756], [-1.384, 4.912, 21.359], [-6.11, 3.772, 21.775], [-6.805, 6.569, 21.457], [-3.597, 2.644, 20.755], [-4.054, 6.01, 21.472]]}}, {"contact_face": "(100)", "contact_strains_percent": [-5.6, -5.6], "area_angstrom2": 43.0, "formula": "Cd15Li28Te19", "electron_barrier_eV": -0.52, "hole_barrier_eV": 1.76, "interface_energy_J_per_m2": -3.1, "rough_electron_barriers_at_the_semiconductors_upper_and_lower_faces_from_the_field_in_its_middle_eV": [-0.04, -1.0], "depth_of_the_deepest_atom_whose_bonding_differs_from_the_bulks_angstrom": 4.9, "k_mesh": [4, 4, 1], "largest_force_eV_per_angstrom": 0.1, "relaxation_settled": true, "thickest_mixed_layer_angstrom": 7.1, "contact_atoms": 28, "contact_atoms_over_3.6_angstrom_from_the_semiconductors": 1, "structure_from_the_learned_potential": {"lattice_angstrom": [[4.639, 4.639, 0.0], [-4.639, 4.639, 0.0], [-2.126, 0.155, 39.065]], "species": ["Cd", "Cd", "Li", "Te", "Te", "Li", "Li", "Li", "Li", "Te", "Te", "Li", "Li", "Li", "Cd", "Te", "Te", "Cd", "Cd", "Te", "Te", "Cd", "Cd", "Te", "Te", "Cd", "Cd", "Te", "Te", "Cd", "Cd", "Te", "Te", "Cd", "Cd", "Te", "Te", "Li", "Cd", "Li", "Li", "Li", "Te", "Cd", "Li", "Li", "Li", "Li", "Te", "Te", "Li", "Li", "Li", "Li", "Li", "Li", "Li", "Li", "Li", "Li", "Li", "Li"], "cartesian_positions_angstrom": [[-2.268, 6.929, -16.912], [-4.58, 4.574, -16.888], [-0.022, 4.654, -16.195], [0.023, 2.314, -14.774], [0.002, 6.947, -14.715], [-4.628, 4.642, -13.31], [-2.316, 6.952, -13.278], [-2.295, 2.312, -13.294], [0.018, 4.62, -13.169], [2.333, 4.634, -11.547], [-2.31, 4.626, -11.548], [-2.298, 6.951, -9.983], [-2.305, 2.313, -9.98], [-4.625, 4.632, -9.928], [0.013, 4.638, -9.747], [0.01, 2.22, -8.29], [0.01, 7.055, -8.282], [-2.302, 2.318, -6.482], [2.331, 2.319, -6.482], [-2.32, 4.639, -4.92], [2.32, 4.639, -4.92], [4.639, 4.639, -3.28], [0.0, 4.639, -3.28], [0.0, 2.32, -1.64], [0.0, 6.959, -1.64], [2.32, 6.959, 0.0], [2.32, 2.32, 0.0], [-2.32, 4.639, 1.64], [2.32, 4.639, 1.64], [4.639, 4.639, 3.28], [0.0, 4.639, 3.28], [0.0, 2.32, 4.92], [0.0, 6.959, 4.92], [2.308, 6.926, 6.525], [2.335, 2.286, 6.528], [-2.346, 4.618, 8.274], [2.338, 4.611, 8.274], [-0.026, 3.372, 9.091], [0.043, 6.468, 9.226], [0.002, 0.037, 9.767], [-2.05, 5.287, 10.995], [1.927, 4.578, 11.061], [0.293, 2.356, 11.739], [0.177, 7.117, 11.899], [-2.076, 2.472, 13.442], [0.171, 4.754, 13.56], [-4.413, 4.748, 13.493], [-2.123, 7.091, 13.584], [2.526, 4.789, 15.092], [-2.108, 4.773, 15.221], [-4.474, 4.848, 16.739], [-2.088, 2.409, 16.708], [-2.134, 7.151, 16.751], [0.265, 4.718, 16.747], [2.533, 4.8, 18.926], [0.239, 7.098, 18.789], [0.184, 2.472, 19.012], [-2.099, 4.75, 18.684], [0.165, 4.814, 20.602], [-2.031, 6.998, 20.694], [-2.2, 2.547, 20.843], [-4.359, 4.749, 20.569]]}, "structure_relaxed_in_r2scan": {"lattice_angstrom": [[4.639, 4.639, 0.0], [-4.639, 4.639, 0.0], [-2.105, 0.164, 39.147]], "species": ["Cd", "Cd", "Li", "Te", "Te", "Li", "Li", "Li", "Li", "Te", "Te", "Li", "Li", "Li", "Cd", "Te", "Te", "Cd", "Cd", "Te", "Te", "Cd", "Cd", "Te", "Te", "Cd", "Cd", "Te", "Te", "Cd", "Cd", "Te", "Te", "Cd", "Cd", "Te", "Te", "Li", "Cd", "Li", "Li", "Li", "Te", "Cd", "Li", "Li", "Li", "Li", "Te", "Te", "Li", "Li", "Li", "Li", "Li", "Li", "Li", "Li", "Li", "Li", "Li", "Li"], "cartesian_positions_angstrom": [[-2.271, 6.909, -17.023], [-4.565, 4.535, -16.986], [0.011, 4.656, -16.234], [0.052, 2.327, -14.734], [-0.03, 6.939, -14.684], [-4.631, 4.642, -13.354], [-2.319, 6.951, -13.26], [-2.299, 2.309, -13.354], [0.014, 4.62, -13.187], [2.346, 4.642, -11.523], [-2.324, 4.619, -11.525], [-2.306, 6.95, -9.997], [-2.311, 2.311, -9.99], [-4.628, 4.63, -9.921], [0.011, 4.634, -9.784], [0.012, 2.237, -8.29], [0.007, 7.028, -8.286], [-2.308, 2.319, -6.516], [2.327, 2.319, -6.514], [-2.32, 4.639, -4.92], [2.32, 4.639, -4.92], [4.639, 4.639, -3.28], [0.0, 4.639, -3.28], [0.0, 2.32, -1.64], [0.0, 6.959, -1.64], [2.32, 6.959, 0.0], [2.32, 2.32, 0.0], [-2.32, 4.639, 1.64], [2.32, 4.639, 1.64], [4.639, 4.639, 3.28], [0.0, 4.639, 3.28], [0.0, 2.32, 4.92], [0.0, 6.959, 4.92], [2.294, 6.909, 6.589], [2.351, 2.273, 6.601], [-2.35, 4.598, 8.302], [2.355, 4.601, 8.302], [-0.017, 3.447, 9.154], [0.035, 6.61, 9.118], [0.01, 0.097, 9.824], [-2.022, 5.203, 11.088], [1.993, 4.595, 11.127], [0.226, 2.375, 11.718], [0.197, 7.117, 11.79], [-2.1, 2.445, 13.442], [0.175, 4.782, 13.536], [-4.43, 4.748, 13.462], [-2.127, 7.093, 13.546], [2.528, 4.768, 15.104], [-2.118, 4.769, 15.148], [-4.466, 4.802, 16.777], [-2.088, 2.415, 16.734], [-2.12, 7.131, 16.811], [0.245, 4.749, 16.766], [2.535, 4.815, 18.876], [0.263, 7.089, 18.771], [0.167, 2.476, 18.992], [-2.092, 4.728, 18.663], [0.146, 4.847, 20.591], [-1.942, 6.971, 20.604], [-2.298, 2.572, 20.844], [-4.32, 4.714, 20.542]]}}, {"contact_face": "(211)", "contact_strains_percent": [2.7, -5.6], "area_angstrom2": 86.1, "formula": "Cd27Li52Te35", "electron_barrier_eV": -0.47, "hole_barrier_eV": 1.71, "interface_energy_J_per_m2": -3.05, "rough_electron_barriers_at_the_semiconductors_upper_and_lower_faces_from_the_field_in_its_middle_eV": [-0.4, -0.54], "depth_of_the_deepest_atom_whose_bonding_differs_from_the_bulks_angstrom": 5.0, "k_mesh": [4, 4, 1], "largest_force_eV_per_angstrom": 0.06, "relaxation_settled": true, "thickest_mixed_layer_angstrom": 7.2, "contact_atoms": 52, "contact_atoms_over_3.6_angstrom_from_the_semiconductors": 0, "structure_from_the_learned_potential": {"lattice_angstrom": [[9.278, 0.0, 0.0], [0.0, 9.278, 0.0], [-0.834, 1.84, 35.679]], "species": ["Cd", "Li", "Li", "Li", "Te", "Te", "Cd", "Li", "Li", "Li", "Cd", "Li", "Li", "Te", "Te", "Te", "Li", "Li", "Li", "Li", "Li", "Li", "Li", "Li", "Te", "Te", "Te", "Te", "Cd", "Cd", "Cd", "Cd", "Te", "Te", "Te", "Te", "Cd", "Cd", "Cd", "Cd", "Te", "Te", "Te", "Te", "Cd", "Cd", "Cd", "Cd", "Te", "Te", "Te", "Te", "Cd", "Cd", "Cd", "Cd", "Te", "Te", "Te", "Te", "Cd", "Cd", "Cd", "Cd", "Te", "Te", "Te", "Te", "Li", "Li", "Li", "Li", "Li", "Li", "Li", "Li", "Cd", "Te", "Te", "Te", "Li", "Li", "Cd", "Li", "Li", "Li", "Cd", "Li", "Li", "Te", "Te", "Li", "Li", "Li", "Te", "Cd", "Li", "Li", "Li", "Li", "Li", "Li", "Li", "Li", "Li", "Li", "Li", "Li", "Li", "Li", "Li", "Li", "Li", "Li"], "cartesian_positions_angstrom": [[5.257, 5.438, -14.961], [1.963, 5.051, -14.824], [7.979, 4.711, -14.106], [1.945, 0.312, -14.037], [4.661, 0.787, -14.933], [0.605, 2.654, -13.876], [1.355, 7.031, -13.198], [6.667, 2.198, -12.981], [7.359, 7.018, -12.873], [4.594, 8.315, -12.721], [3.672, 5.266, -12.631], [3.124, 2.382, -12.334], [0.639, 4.616, -11.837], [2.373, 9.19, -11.272], [7.012, 9.25, -11.333], [7.069, 4.614, -11.427], [0.101, 1.468, -11.144], [0.022, 7.675, -10.695], [6.754, 2.35, -9.917], [4.681, 9.258, -9.726], [4.718, 4.723, -9.747], [8.374, 4.726, -8.953], [1.703, 9.267, -8.51], [7.672, 9.126, -8.475], [-0.068, 2.219, -8.324], [4.532, 2.336, -8.329], [0.085, 7.014, -8.088], [4.713, 6.996, -8.304], [6.769, 2.335, -6.522], [6.874, 6.927, -6.507], [2.298, 2.362, -6.503], [2.553, 6.916, -6.525], [6.959, 4.639, -4.92], [6.959, 9.278, -4.92], [2.32, 4.639, -4.92], [2.32, 9.278, -4.92], [0.0, 0.0, -3.28], [0.0, 4.639, -3.28], [4.639, 0.0, -3.28], [4.639, 4.639, -3.28], [0.0, 2.32, -1.64], [0.0, 6.959, -1.64], [4.639, 2.32, -1.64], [4.639, 6.959, -1.64], [2.32, 6.959, 0.0], [2.32, 2.32, 0.0], [6.959, 6.959, 0.0], [6.959, 2.32, 0.0], [2.32, 9.278, 1.64], [2.32, 4.639, 1.64], [6.959, 9.278, 1.64], [6.959, 4.639, 1.64], [4.639, 4.639, 3.28], [4.639, 0.0, 3.28], [9.278, 4.639, 3.28], [9.278, 0.0, 3.28], [4.639, 6.959, 4.92], [4.639, 2.32, 4.92], [9.278, 6.959, 4.92], [9.278, 2.32, 4.92], [6.985, 2.302, 6.475], [6.958, 6.951, 6.522], [2.286, 2.223, 6.529], [2.329, 7.003, 6.555], [6.902, 0.053, 8.215], [6.834, 4.574, 8.255], [2.358, 4.61, 8.224], [2.407, -0.001, 8.355], [4.527, 2.961, 8.617], [4.609, 5.988, 9.041], [-0.035, -0.927, 8.907], [9.244, 4.736, 9.447], [4.743, 9.166, 9.792], [7.214, 2.267, 9.896], [2.398, 4.154, 10.98], [1.805, 0.797, 11.041], [0.826, 6.952, 11.237], [5.584, 7.065, 11.413], [4.505, 2.194, 11.476], [9.26, 2.845, 11.726], [7.827, 5.435, 12.069], [7.816, 8.654, 12.11], [2.997, 6.361, 12.949], [4.995, 4.632, 12.473], [4.268, 9.096, 12.934], [6.885, 2.388, 12.919], [1.21, 8.508, 13.573], [0.036, 1.642, 14.344], [1.209, 4.505, 13.824], [6.726, 4.598, 14.628], [6.701, 0.243, 14.736], [5.53, 7.004, 14.22], [8.434, 7.154, 15.236], [4.704, 2.346, 14.554], [2.312, 2.836, 15.852], [2.474, 7.137, 15.646], [1.813, 0.296, 16.396], [1.249, 5.049, 17.014], [7.357, 0.791, 17.4], [7.233, 4.048, 17.181], [4.686, -0.52, 16.493], [4.218, 5.027, 15.911], [0.499, 7.659, 17.905], [0.637, 2.291, 18.162], [6.378, 7.273, 18.643], [7.608, 2.735, 20.027], [3.234, 7.026, 18.292], [4.005, 2.248, 18.002], [8.532, 5.356, 19.266], [8.53, -0.172, 20.039], [5.128, 4.775, 19.517], [5.428, 0.458, 19.909], [2.197, 4.653, 20.094], [2.464, 0.095, 20.006]]}, "structure_relaxed_in_r2scan": {"lattice_angstrom": [[9.278, 0.0, 0.0], [0.0, 9.278, 0.0], [-0.924, 1.901, 35.675]], "species": ["Cd", "Li", "Li", "Li", "Te", "Te", "Cd", "Li", "Li", "Li", "Cd", "Li", "Li", "Te", "Te", "Te", "Li", "Li", "Li", "Li", "Li", "Li", "Li", "Li", "Te", "Te", "Te", "Te", "Cd", "Cd", "Cd", "Cd", "Te", "Te", "Te", "Te", "Cd", "Cd", "Cd", "Cd", "Te", "Te", "Te", "Te", "Cd", "Cd", "Cd", "Cd", "Te", "Te", "Te", "Te", "Cd", "Cd", "Cd", "Cd", "Te", "Te", "Te", "Te", "Cd", "Cd", "Cd", "Cd", "Te", "Te", "Te", "Te", "Li", "Li", "Li", "Li", "Li", "Li", "Li", "Li", "Cd", "Te", "Te", "Te", "Li", "Li", "Cd", "Li", "Li", "Li", "Cd", "Li", "Li", "Te", "Te", "Li", "Li", "Li", "Te", "Cd", "Li", "Li", "Li", "Li", "Li", "Li", "Li", "Li", "Li", "Li", "Li", "Li", "Li", "Li", "Li", "Li", "Li", "Li"], "cartesian_positions_angstrom": [[5.272, 5.367, -14.841], [1.935, 5.038, -14.859], [8.055, 4.732, -14.182], [1.931, 0.322, -14.102], [4.65, 0.746, -14.93], [0.624, 2.674, -13.886], [1.229, 7.077, -13.24], [6.619, 2.196, -13.03], [7.349, 6.983, -12.854], [4.54, 8.248, -12.765], [3.538, 5.368, -12.631], [3.145, 2.437, -12.47], [0.661, 4.664, -11.911], [2.364, 9.262, -11.273], [6.986, 9.244, -11.291], [7.145, 4.532, -11.415], [0.083, 1.505, -11.306], [0.052, 7.662, -10.76], [6.742, 2.328, -9.958], [4.659, 9.269, -9.75], [4.697, 4.738, -9.882], [8.467, 4.7, -9.044], [1.668, 9.271, -8.614], [7.67, 9.115, -8.573], [-0.077, 2.215, -8.244], [4.548, 2.362, -8.307], [0.076, 7.007, -8.074], [4.701, 6.99, -8.29], [6.783, 2.331, -6.553], [6.874, 6.931, -6.534], [2.301, 2.359, -6.544], [2.533, 6.92, -6.549], [6.959, 4.639, -4.92], [6.959, 9.278, -4.92], [2.32, 4.639, -4.92], [2.32, 9.278, -4.92], [0.0, 0.0, -3.28], [0.0, 4.639, -3.28], [4.639, 0.0, -3.28], [4.639, 4.639, -3.28], [0.0, 2.32, -1.64], [0.0, 6.959, -1.64], [4.639, 2.32, -1.64], [4.639, 6.959, -1.64], [2.32, 6.959, 0.0], [2.32, 2.32, 0.0], [6.959, 6.959, 0.0], [6.959, 2.32, 0.0], [2.32, 9.278, 1.64], [2.32, 4.639, 1.64], [6.959, 9.278, 1.64], [6.959, 4.639, 1.64], [4.639, 4.639, 3.28], [4.639, 0.0, 3.28], [9.278, 4.639, 3.28], [9.278, 0.0, 3.28], [4.639, 6.959, 4.92], [4.639, 2.32, 4.92], [9.278, 6.959, 4.92], [9.278, 2.32, 4.92], [6.981, 2.305, 6.488], [6.952, 6.958, 6.554], [2.283, 2.222, 6.58], [2.327, 6.994, 6.597], [6.903, 0.052, 8.174], [6.848, 4.578, 8.205], [2.342, 4.604, 8.208], [2.393, -0.023, 8.344], [4.518, 2.958, 8.638], [4.605, 5.957, 9.163], [-0.068, -0.961, 9.042], [9.235, 4.81, 9.516], [4.748, 9.142, 9.816], [7.188, 2.278, 9.941], [2.391, 4.166, 11.028], [1.776, 0.767, 11.133], [0.901, 6.937, 11.23], [5.665, 7.081, 11.415], [4.556, 2.197, 11.385], [9.253, 2.86, 11.686], [7.881, 5.497, 12.119], [7.893, 8.597, 12.261], [3.048, 6.35, 12.947], [5.03, 4.634, 12.488], [4.239, 9.088, 12.94], [6.896, 2.395, 12.926], [1.226, 8.478, 13.581], [0.054, 1.607, 14.285], [1.203, 4.542, 13.848], [6.774, 4.58, 14.628], [6.609, 0.269, 14.736], [5.532, 6.98, 14.219], [8.488, 7.217, 15.24], [4.696, 2.374, 14.573], [2.308, 2.826, 15.856], [2.466, 7.081, 15.675], [1.786, 0.298, 16.301], [1.241, 4.99, 17.05], [7.336, 0.782, 17.382], [7.135, 4.061, 17.21], [4.63, -0.535, 16.486], [4.239, 5.001, 15.935], [0.53, 7.668, 17.912], [0.693, 2.289, 18.212], [6.355, 7.296, 18.687], [7.624, 2.757, 19.998], [3.227, 6.97, 18.317], [4.048, 2.278, 18.007], [8.526, 5.37, 19.219], [8.479, -0.116, 19.957], [5.08, 4.772, 19.516], [5.412, 0.487, 19.981], [2.152, 4.718, 20.081], [2.444, 0.114, 20.06]]}}, {"contact_face": "(110)", "contact_strains_percent": [5.5, -0.5], "area_angstrom2": 107.6, "formula": "Cd35Li68Te43", "electron_barrier_eV": -0.7, "hole_barrier_eV": 1.95, "interface_energy_J_per_m2": -2.95, "depth_of_the_deepest_atom_whose_bonding_differs_from_the_bulks_angstrom": 5.0, "k_mesh": [4, 4, 1], "largest_force_eV_per_angstrom": 0.052, "relaxation_settled": true, "thickest_mixed_layer_angstrom": 7.5, "contact_atoms": 68, "contact_atoms_over_3.6_angstrom_from_the_semiconductors": 0, "structure_from_the_learned_potential": {"lattice_angstrom": [[4.639, 9.278, 0.0], [-9.278, 4.639, 0.0], [-2.607, 4.507, 35.411]], "species": ["Cd", "Te", "Te", "Cd", "Li", "Li", "Te", "Li", "Li", "Li", "Li", "Li", "Li", "Li", "Li", "Li", "Li", "Li", "Li", "Li", "Cd", "Li", "Te", "Te", "Te", "Te", "Cd", "Li", "Li", "Li", "Cd", "Li", "Li", "Li", "Li", "Li", "Te", "Te", "Te", "Te", "Te", "Cd", "Cd", "Cd", "Cd", "Cd", "Te", "Te", "Te", "Te", "Te", "Cd", "Cd", "Cd", "Cd", "Cd", "Te", "Te", "Te", "Te", "Te", "Cd", "Cd", "Cd", "Cd", "Cd", "Te", "Te", "Te", "Te", "Te", "Cd", "Cd", "Cd", "Cd", "Cd", "Te", "Te", "Te", "Te", "Te", "Cd", "Cd", "Cd", "Cd", "Cd", "Te", "Te", "Te", "Te", "Te", "Li", "Li", "Li", "Li", "Li", "Li", "Li", "Li", "Li", "Li", "Li", "Te", "Te", "Te", "Te", "Te", "Li", "Cd", "Li", "Li", "Li", "Li", "Li", "Li", "Li", "Li", "Te", "Cd", "Cd", "Cd", "Cd", "Li", "Li", "Li", "Li", "Li", "Li", "Li", "Li", "Li", "Li", "Li", "Li", "Li", "Li", "Li", "Li", "Li", "Li", "Li", "Li", "Li", "Li", "Li", "Li"], "cartesian_positions_angstrom": [[-1.095, 12.111, -14.932], [0.115, 2.839, -15.148], [-0.028, 7.233, -14.736], [-3.998, 12.292, -14.775], [-7.152, 5.4, -15.218], [0.545, 10.014, -15.019], [-4.412, 7.327, -14.86], [2.539, 7.923, -14.158], [-2.324, 2.822, -13.812], [-2.252, 6.634, -13.231], [-5.31, 9.865, -14.266], [-2.122, 9.133, -14.255], [-4.485, 4.862, -13.516], [0.194, 4.831, -13.231], [-0.128, 0.76, -13.19], [-7.005, 7.315, -13.323], [-2.566, 11.232, -12.723], [0.134, 7.925, -12.139], [-5.074, 11.979, -11.964], [0.1, 11.492, -12.015], [-6.903, 4.67, -12.416], [-4.702, 7.504, -11.869], [-2.218, 4.483, -11.604], [2.244, 9.426, -11.574], [-6.725, 9.555, -11.644], [-2.296, 8.878, -11.438], [-2.358, 12.406, -10.171], [-7.042, 6.626, -10.206], [-2.26, 2.3, -9.805], [-9.357, 4.703, -9.843], [0.214, 4.618, -9.814], [-4.611, 4.631, -9.942], [2.273, 7.154, -9.75], [-2.279, 6.693, -9.79], [-4.498, 9.389, -9.625], [-0.215, 9.318, -9.557], [-4.703, 6.932, -8.445], [0.073, 2.263, -8.278], [-4.603, 2.382, -8.296], [-0.004, 6.967, -8.194], [-4.666, 11.7, -8.273], [2.389, 6.954, -6.449], [-2.341, 2.324, -6.496], [-2.512, 6.954, -6.492], [-2.297, 11.607, -6.521], [-6.849, 6.95, -6.495], [2.32, 9.278, -4.92], [-2.32, 4.639, -4.92], [-2.32, 9.278, -4.92], [-6.959, 4.639, -4.92], [-6.959, 9.278, -4.92], [-4.639, 9.278, -3.28], [0.0, 0.0, -3.28], [0.0, 4.639, -3.28], [0.0, 9.278, -3.28], [-4.639, 4.639, -3.28], [-4.639, 11.598, -1.64], [0.0, 2.32, -1.64], [0.0, 6.959, -1.64], [0.0, 11.598, -1.64], [-4.639, 6.959, -1.64], [-2.32, 6.959, 0.0], [-2.32, 11.598, 0.0], [-6.959, 6.959, 0.0], [2.32, 6.959, 0.0], [-2.32, 2.32, 0.0], [-2.32, 9.278, 1.64], [-6.959, 4.639, 1.64], [-6.959, 9.278, 1.64], [2.32, 9.278, 1.64], [-2.32, 4.639, 1.64], [0.0, 4.639, 3.28], [0.0, 9.278, 3.28], [-4.639, 4.639, 3.28], [-4.639, 9.278, 3.28], [0.0, 0.0, 3.28], [0.0, 6.959, 4.92], [0.0, 11.598, 4.92], [-4.639, 6.959, 4.92], [-4.639, 11.598, 4.92], [0.0, 2.32, 4.92], [-6.942, 7.081, 6.465], [2.284, 6.852, 6.521], [-2.346, 2.481, 6.507], [-2.285, 6.945, 6.529], [-2.297, 11.423, 6.497], [-6.944, 4.643, 8.141], [2.272, 4.646, 8.312], [-2.392, 9.217, 8.39], [2.388, 9.315, 8.213], [-2.31, 4.686, 8.279], [0.1, 1.582, 8.564], [-4.649, 12.409, 8.516], [-0.038, 4.837, 9.746], [-4.746, 7.89, 8.816], [0.015, 8.969, 9.65], [-4.571, 4.63, 9.746], [-2.401, 2.446, 9.792], [-2.009, 11.592, 9.719], [-7.32, 5.277, 10.845], [2.723, 8.839, 10.943], [-6.535, 10.272, 10.896], [0.372, 6.887, 11.62], [0.112, 11.507, 11.361], [-4.968, 6.809, 11.352], [-0.231, 2.258, 11.492], [-4.282, 11.899, 11.31], [-0.902, 4.664, 12.802], [-4.305, 4.54, 13.605], [0.16, 9.292, 12.986], [-2.488, 2.145, 13.312], [-7.124, 7.563, 12.808], [-1.963, 11.853, 13.06], [4.468, 9.249, 13.314], [-0.911, 7.012, 14.344], [-3.204, 9.084, 11.175], [-4.833, 10.712, 13.749], [-2.422, 9.311, 14.073], [2.126, 8.284, 15.037], [1.698, 5.492, 14.163], [-2.15, 4.605, 15.56], [-4.71, 3.102, 16.042], [-0.373, 9.531, 16.017], [-4.589, 5.82, 16.556], [-2.728, 11.408, 15.912], [-3.779, 8.866, 16.432], [-4.18, 7.252, 13.9], [-6.759, 5.103, 15.14], [-4.698, 13.614, 16.335], [3.337, 6.319, 16.432], [-6.548, 8.222, 15.905], [0.117, 2.838, 15.002], [2.322, 10.792, 16.054], [0.39, 5.526, 16.464], [-1.854, 9.74, 18.904], [-3.432, 4.906, 19.123], [-1.875, 12.918, 18.109], [-4.647, 11.338, 18.839], [-5.02, 7.668, 18.789], [-7.651, 6.552, 17.866], [3.597, 10.133, 18.893], [1.397, 8.135, 17.997], [2.046, 4.854, 18.872], [-0.962, 3.498, 17.924], [0.879, 11.437, 18.439], [-1.781, 6.864, 17.553]]}, "structure_relaxed_in_r2scan": {"lattice_angstrom": [[4.639, 9.278, 0.0], [-9.278, 4.639, 0.0], [-2.588, 4.376, 35.461]], "species": ["Cd", "Te", "Te", "Cd", "Li", "Li", "Te", "Li", "Li", "Li", "Li", "Li", "Li", "Li", "Li", "Li", "Li", "Li", "Li", "Li", "Cd", "Li", "Te", "Te", "Te", "Te", "Cd", "Li", "Li", "Li", "Cd", "Li", "Li", "Li", "Li", "Li", "Te", "Te", "Te", "Te", "Te", "Cd", "Cd", "Cd", "Cd", "Cd", "Te", "Te", "Te", "Te", "Te", "Cd", "Cd", "Cd", "Cd", "Cd", "Te", "Te", "Te", "Te", "Te", "Cd", "Cd", "Cd", "Cd", "Cd", "Te", "Te", "Te", "Te", "Te", "Cd", "Cd", "Cd", "Cd", "Cd", "Te", "Te", "Te", "Te", "Te", "Cd", "Cd", "Cd", "Cd", "Cd", "Te", "Te", "Te", "Te", "Te", "Li", "Li", "Li", "Li", "Li", "Li", "Li", "Li", "Li", "Li", "Li", "Te", "Te", "Te", "Te", "Te", "Li", "Cd", "Li", "Li", "Li", "Li", "Li", "Li", "Li", "Li", "Te", "Cd", "Cd", "Cd", "Cd", "Li", "Li", "Li", "Li", "Li", "Li", "Li", "Li", "Li", "Li", "Li", "Li", "Li", "Li", "Li", "Li", "Li", "Li", "Li", "Li", "Li", "Li", "Li", "Li"], "cartesian_positions_angstrom": [[-1.141, 12.087, -14.946], [0.12, 2.846, -15.075], [0.011, 7.209, -14.723], [-4.09, 12.309, -14.84], [-7.166, 5.418, -15.306], [0.56, 10.04, -15.166], [-4.367, 7.303, -14.843], [2.528, 8.032, -14.287], [-2.306, 2.622, -13.706], [-2.219, 6.67, -13.238], [-5.265, 9.84, -14.289], [-2.034, 9.133, -14.315], [-4.457, 4.807, -13.587], [0.212, 4.851, -13.198], [-0.119, 0.715, -13.266], [-6.974, 7.318, -13.333], [-2.671, 11.178, -12.854], [0.152, 8.037, -12.216], [-5.089, 12.034, -12.066], [-0.074, 11.426, -12.152], [-6.891, 4.698, -12.418], [-4.649, 7.432, -11.888], [-2.242, 4.527, -11.584], [2.27, 9.457, -11.529], [-6.657, 9.557, -11.643], [-2.256, 8.92, -11.41], [-2.404, 12.302, -10.323], [-7.078, 6.701, -10.268], [-2.282, 2.348, -9.82], [-9.319, 4.73, -9.887], [0.24, 4.59, -9.864], [-4.68, 4.639, -10.048], [2.291, 7.12, -9.792], [-2.256, 6.713, -9.81], [-4.494, 9.389, -9.619], [-0.152, 9.319, -9.526], [-4.698, 6.919, -8.448], [0.044, 2.266, -8.238], [-4.63, 2.437, -8.296], [0.005, 6.926, -8.178], [-4.652, 11.726, -8.255], [2.399, 6.953, -6.486], [-2.378, 2.32, -6.532], [-2.496, 6.952, -6.543], [-2.298, 11.604, -6.55], [-6.864, 6.954, -6.541], [2.32, 9.278, -4.92], [-2.32, 4.639, -4.92], [-2.32, 9.278, -4.92], [-6.959, 4.639, -4.92], [-6.959, 9.278, -4.92], [-4.639, 9.278, -3.28], [0.0, 0.0, -3.28], [0.0, 4.639, -3.28], [0.0, 9.278, -3.28], [-4.639, 4.639, -3.28], [-4.639, 11.598, -1.64], [0.0, 2.32, -1.64], [0.0, 6.959, -1.64], [0.0, 11.598, -1.64], [-4.639, 6.959, -1.64], [-2.32, 6.959, 0.0], [-2.32, 11.598, 0.0], [-6.959, 6.959, 0.0], [2.32, 6.959, 0.0], [-2.32, 2.32, 0.0], [-2.32, 9.278, 1.64], [-6.959, 4.639, 1.64], [-6.959, 9.278, 1.64], [2.32, 9.278, 1.64], [-2.32, 4.639, 1.64], [0.0, 4.639, 3.28], [0.0, 9.278, 3.28], [-4.639, 4.639, 3.28], [-4.639, 9.278, 3.28], [0.0, 0.0, 3.28], [0.0, 6.959, 4.92], [0.0, 11.598, 4.92], [-4.639, 6.959, 4.92], [-4.639, 11.598, 4.92], [0.0, 2.32, 4.92], [-6.949, 7.057, 6.51], [2.279, 6.913, 6.544], [-2.344, 2.422, 6.532], [-2.286, 6.95, 6.558], [-2.299, 11.508, 6.524], [-6.93, 4.642, 8.188], [2.221, 4.67, 8.244], [-2.35, 9.257, 8.298], [2.382, 9.325, 8.228], [-2.328, 4.664, 8.233], [0.108, 1.555, 8.733], [-4.669, 12.386, 8.608], [-0.077, 4.858, 9.736], [-4.74, 8.102, 8.811], [0.001, 9.033, 9.671], [-4.528, 4.733, 9.828], [-2.421, 2.451, 9.876], [-2.039, 11.594, 9.788], [-7.286, 5.267, 10.983], [2.618, 8.662, 11.1], [-6.503, 9.994, 11.022], [0.352, 6.935, 11.502], [0.087, 11.582, 11.403], [-5.051, 7.048, 11.264], [-0.223, 2.26, 11.49], [-4.322, 11.847, 11.291], [-0.834, 4.666, 12.812], [-4.315, 4.616, 13.77], [0.114, 9.3, 13.022], [-2.494, 2.141, 13.378], [-7.148, 7.459, 12.966], [-2.026, 11.943, 13.111], [4.514, 9.289, 13.394], [-0.999, 7.004, 14.401], [-3.18, 9.097, 11.354], [-4.848, 10.856, 13.798], [-2.444, 9.369, 14.093], [2.093, 8.323, 14.961], [1.682, 5.496, 14.165], [-2.039, 4.507, 15.589], [-4.677, 2.937, 16.07], [-0.43, 9.404, 16.106], [-4.574, 5.784, 16.478], [-2.762, 11.39, 15.957], [-3.703, 8.824, 16.45], [-4.284, 7.375, 13.851], [-6.826, 5.09, 15.145], [-4.674, 13.633, 16.355], [3.325, 6.362, 16.417], [-6.528, 8.241, 15.937], [0.152, 2.818, 15.078], [2.366, 10.767, 16.124], [0.377, 5.632, 16.463], [-1.958, 9.618, 18.874], [-3.445, 4.83, 19.04], [-1.862, 12.823, 18.129], [-4.594, 11.413, 18.801], [-4.959, 7.592, 18.867], [-7.601, 6.483, 17.829], [3.699, 10.051, 18.897], [1.483, 8.115, 18.021], [2.071, 4.818, 18.812], [-0.836, 3.447, 17.944], [0.891, 11.283, 18.49], [-1.812, 6.829, 17.675]]}}], "notes_on_the_results": {"notes": ["in cells 1, 2, 3 and 4 the two interfaces together are rich in the semiconductor's anions, as the search could choose among a face's endings and add atoms; a real contact with fewer to draw on could have another barrier", "in cells 1, 3 and 4 none of the contact's atoms is clear of the semiconductor's, so the Fermi level is the reacted layer's, which needn't be a metal", "at electron barriers under 0.12 eV the Fermi level is inside r²SCAN's own conduction band, whose electrons may hold the barrier up", "in all of its cells the two crystals have mixed, so the interface isn't abrupt: the barrier there is that of the mixed layer found, and not of the contact's own crystal and face, and the interface energy includes the heat of that reaction, as far as this thin cell and short search let it go", "the search could add or remove atoms at the chemical potentials given, as if from a reservoir, and the interface energy includes what that gained; had the two crystals been their only source, with pure elements left over, the same cells would give −2.67 J/m², or less if those elements reacted in turn", "in cells 3 and 4 the thin contact has sheared, changed its structure or lost its order, as most atoms in its middle have left its crystal's sites, and the interface energy includes what that gained", "the calculated gap is 0.2 to 0.4 eV narrower than the measured one"]}, "run_times": ["structure search with the learned potential PET-MAD, 5 runs (62 to 147 atoms): 412 to 721 s each on 16 vCPUs (AMD EPYC, Intel Xeon).", "r²SCAN relaxation in our DFT code, 4 runs (62 to 146 atoms): 66 to 321 s each on 16 vCPUs (AMD EPYC, Intel Xeon).", "r²SCAN single point in our DFT code (89 atoms): 301 s on 16 vCPUs (AMD EPYC).", "r²SCAN single point in our DFT code, 2 runs (62 to 114 atoms): 176 to 258 s each on 16 vCPUs (AMD EPYC, Intel Xeon).", "r²SCAN single point in our DFT code (146 atoms): 279 s on 60 vCPUs (AMD EPYC)."]}